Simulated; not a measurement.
{"formula": "Li7Nb8O24", "space_group": "P1", "property": "effective masses", "method": {"name": "r²SCAN without spin–orbit coupling or phonons, as the bare bands' conductivity masses, averaged over each edge's carriers at 300 K", "program": "The DFT code and BoltzTraP2 26.3.1"}, "notes": ["A carrier's mass is the harmonic mean over directions.", "The distance to the next band is the least at one k-point, among the states within 0.1 eV of the edge.", "A density-of-states mass is that of one band with both spins which would hold as many carriers.", "The moments are held in their order, which a real crystal may have lost at 300 K. Another order, even of nearly the same energy, can halve or double a heavy mass.", "Values are capped at 50 mₑ. A heavier mass is only rough, and the interpolation's noise can make it far too light.", "The calculated cell is nearly 4 copies of a smaller one. That folds the bands, so the next band can be the same one, brought from another wavevector.", "The remaining notes are on the crystal's structure and ground state.", "Where the moments lie on non-metals, the gap in r²SCAN can be far narrower than a hybrid functional's.", "r²SCAN can choose the wrong magnetic order, or give one to a crystal that really has none."], "caution": "Some of these results are doubtful; see the notes after them.", "structure": {"cell": {"a": 5.182, "b": 8.871, "c": 9.72, "alpha": 72.71, "beta": 89.75, "gamma": 89.77}, "sites": [["Li", "1a", 0, 0, 0], ["Li", "1a", 0.0025, 0.2572, 0.2534], ["Li", "1a", 0.0182, 0.7565, 0.7623], ["Li", "1a", 0.494, 0.2551, 0.7418], ["Li", "1a", 0.4955, 0.509, 0.0083], ["Li", "1a", 0.492, 0.0109, 0.4985], ["Li", "1a", 0.4981, 0.758, 0.2464], ["Nb", "1a", 0.0118, 0.3603, 0.9247], ["Nb", "1a", 0.4991, 0.1205, 0.1725], ["Nb", "1a", 0.5008, 0.3725, 0.419], ["Nb", "1a", 0.5037, 0.8672, 0.9254], ["Nb", "1a", 0.5339, 0.6164, 0.683], ["Nb", "1a", 0.9968, 0.1168, 0.6722], ["Nb", "1a", 0.998, 0.6142, 0.1764], ["Nb", "1a", 0.9969, 0.8694, 0.4162], ["O", "1a", 0.1208, 0.4732, 0.076], ["O", "1a", 0.1263, 0.9638, 0.5792], ["O", "1a", 0.1758, 0.1699, 0.0747], ["O", "1a", 0.1801, 0.692, 0.5893], ["O", "1a", 0.1935, 0.7932, 0.0769], ["O", "1a", 0.2086, 0.2783, 0.5766], ["O", "1a", 0.306, 0.0428, 0.8288], ["O", "1a", 0.3178, 0.419, 0.8261], ["O", "1a", 0.3136, 0.5487, 0.3181], ["O", "1a", 0.3152, 0.9202, 0.3231], ["O", "1a", 0.3721, 0.2246, 0.326], ["O", "1a", 0.3806, 0.7201, 0.8332], ["O", "1a", 0.5893, 0.4773, 0.5776], ["O", "1a", 0.6241, 0.9756, 0.0783], ["O", "1a", 0.6828, 0.6706, 0.0783], ["O", "1a", 0.6877, 0.1706, 0.5733], ["O", "1a", 0.6863, 0.2977, 0.0717], ["O", "1a", 0.6862, 0.8002, 0.572], ["O", "1a", 0.8124, 0.548, 0.8251], ["O", "1a", 0.8041, 0.0505, 0.3234], ["O", "1a", 0.8144, 0.4172, 0.3208], ["O", "1a", 0.822, 0.9173, 0.8295], ["O", "1a", 0.8703, 0.729, 0.3239], ["O", "1a", 0.8744, 0.2254, 0.8241]], "relaxed_in": "r²SCAN", "starting_structure": "a calculated one from the Alexandria database"}, "values": {"electron_mass_mₑ": 23, "electron_masses_by_direction_mₑ": {"at 6° from [1−10]": 14, "at 29° from a": 21, "at 16° from the normal to the ab plane": "over 50"}, "electron_density_of_states_mass_mₑ": 7.2, "effective_density_of_conduction_states_at_300_K_per_cm3": 4.8e+20, "distance_to_the_next_conduction_band_of_its_spin_eV": 2.58, "distance_to_the_conduction_bottom_of_the_other_spin_eV": 2.62, "hole_mass_mₑ": 7.7, "hole_masses_by_direction_mₑ": {"at 6° from a": 4.0, "at 7° from [01−1]": 8.8, "at 2° from [011]": 36}, "hole_density_of_states_mass_mₑ": 5.7, "effective_density_of_valence_states_at_300_K_per_cm3": 3.4e+20, "distance_to_the_next_valence_band_of_its_spin_eV": 0.02, "distance_to_the_valence_top_of_the_other_spin_eV": 0.01}, "ground_state": {"method": "r²SCAN", "program": "dft", "energy_above_hull_meV_per_atom": 42, "magnetic_order": "ferromagnetic", "kind_of_order_is_decided_in_this_method": false}, "notes_on_the_results": {"notes": ["Electrons: 14.5 mₑ at 6° from [1−10], 21.0 at 29° from a and 66 at 16° from the normal to the ab plane, with a harmonic mean of 22.8. Their density-of-states mass, that of one band with both spins which would hold as many carriers as all their valleys do, is 7.16 mₑ. At the edge's own wavevector, the next band of its spin lies 2.67 eV higher. Among the states within 0.1 eV of the edge, that vertical distance falls to about 2.58 eV. The other spin's edge lies about 2.62 eV higher.", "The gap of these bands, 1.00 eV, is well under HSE06's, 2.18, so their edges may be other states than the real ones, or have other shapes.", "The remaining notes are on the crystal's structure and ground state.", "The magnetic order is undecided, since the lowest states are too close to rank with confidence."], "on_the_method": {"known_error": "We have no test on magnets or on bands as narrow as its electrons' and holes', whose masses depend strongly on the functional, and whose real carriers often hop as small polarons."}}, "run_times": {"this_property": ["r²SCAN single point with band energies, 8 runs (39 atoms, 96 k-points, spin-polarised): from 79 s (bands at 1 k-point) to 3.1 min (bands at 160 k-points) on 16 vCPUs (AMD EPYC), summing to 20 min.", "BoltzTraP2, band interpolation and Boltzmann transport (39 atoms, 22 bands, 332 irreducible k-points): 5 s on 4 vCPUs (AMD EPYC).", "Together these used 5.4 vCPU-hours."]}}